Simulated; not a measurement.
{"formula": "Ca3PdGe3", "space_group": "Cmcm", "property": "plasma frequency and Fermi velocity", "method": {"name": "r²SCAN", "program": "The DFT code and BoltzTraP2 26.3.1", "known_error": "In our tests on 28 metals, its plasma frequencies missed the measured ones by 13% in the median and were mostly too high, most of all in the magnets Fe and FeSn, at 1.7 and 2.6 times the measured."}, "notes": ["BoltzTraP2 interpolated the bands from 836 irreducible k-points. The sums over the Fermi surface are at 300 K, without spin–orbit coupling. The plasma frequency is Drude's, unscreened. All electrons are taken to have one mean free path λ, which isn't calculated. Correlations that make electrons heavier are left out."], "values": {"plasma_frequency_eV": 2.13, "rms_fermi_velocity_1e5_m_per_s": 3.41, "resistivity_times_mean_free_path_1e-16_ohm_m2": 40.9, "lowest_plasma_frequency_eV": 0.93, "highest_plasma_frequency_eV": 2.85, "resistivity_times_mean_free_path_along_best_axis_1e-16_ohm_m2": 24.9, "resistivity_times_mean_free_path_along_worst_axis_1e-16_ohm_m2": 138}, "structure": {"cell": {"a": 4.264, "b": 10.749, "c": 13.718}, "sites": [["Ca", "4c", 0, 0.0004, 0.25], ["Ca", "8f", 0, 0.2847, 0.1019], ["Pd", "4a", 0, 0, 0], ["Ge", "4c", 0, 0.7104, 0.25], ["Ge", "8f", 0, 0.4295, 0.5943]], "relaxed_in": "r²SCAN", "starting_structure": "a calculated one from the Alexandria database"}, "ground_state": {"method": "r²SCAN", "program": "dft", "energy_above_hull_meV_per_atom": 40, "magnetic_order": "none"}, "notes_on_the_results": {"notes": ["The plasma frequency is 2.85 eV along a, 2.14 along c and 0.93 along b, with a root mean square of 2.13. On their own k-mesh, these sums have 0.33 states per eV and atom at the Fermi level.", "The resistivity times λ is 24.9 × 10⁻¹⁶ Ω m² along a, 38.7 along c and 138 along b, with a harmonic mean of 40.9."]}, "run_times": {"this_property": ["r²SCAN single point with band energies, 7 runs (14 atoms, 180 k-points): from 16 s (bands at 60 k-points) to 51 s (bands at 320 k-points) on 16 vCPUs (AMD EPYC), summing to 4.0 min.", "BoltzTraP2, band interpolation and Boltzmann transport, 4 runs (14 atoms, 7 bands): from 2 s (60 irreducible k-points) to 5 s (836 irreducible k-points) on 4 vCPUs, summing to 12 s.", "Together these used 65 vCPU-minutes."]}}